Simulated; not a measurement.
{"formula": "Hf3IrAl3Ge2", "space_group": "P-62m", "property": "optical response and colour of a metal", "method": {"name": "r²SCAN", "program": "dft", "known_error": "In our tests on 21 metals, its reflectance near 633 nm missed the measured one by 4 percentage points in the median, but by 19 to 28 in copper, TiN and AuAl₂, and in an earlier test by 38 in VN."}, "notes": ["The spectrum is that of independent particles, without local fields or spin–orbit coupling. The free electrons' damping isn't calculated, but taken as 0.1 eV. The transitions between bands are smeared by 0.1 eV, and their lifetimes, which would smooth peaks and dips, are left out.", "A reflectance is a flat surface's at normal incidence, and the colour is that of its mirror reflection in daylight. They and ε are means over polarisations. The film is free-standing and has that mean ε, and the sunlight is AM1.5G. The sphere is far smaller than the wavelength, and a value for a range is a mean over photon energy. The dip is the lowest clear local minimum from 390 to 750 nm, and its place is only rough.", "These are the figures of the magnetic order that is given, and can change much with that order. The plasma energy and colour can be far off if the moments are false.", "The lowest plasmon is taken as the first energy at which ε₁ rises through zero with an ε₂ under 2, or under 5 if that zero is sharp. The strongest peak of energy loss can lie far higher. Over 8 eV ε₁ often grazes zero, so the plasmon can be many eV wide, and another zero could have counted. Its energy hasn't been tested against measurement."], "caution": "The crystal's structure or ground state is in some doubt; see the notes after the results.", "values": {"unscreened_plasma_energy_of_free_electrons_eV": 3.36, "least_unscreened_plasma_energy_over_polarisations_eV": 2.42, "polarisation_of_plasmon_and_onset": "across c", "lowest_plasmon_eV": 18.52, "interband_onset_eV": null, "reflectance_percent": {"450 nm": 45, "550 nm": 55, "633 nm": 54, "650 nm": 53}, "permittivity_at_633_nm": {"ε1": 10, "ε2": 27}, "dip_in_reflectance": {"wavelength_nm": 460, "reflectance_percent": 44}, "interband_ε2": {"0.5 eV": 45, "0.75 eV": 39, "1 eV": 23, "1.25 eV": 16, "1.5 eV": 20, "2 eV": 26, "3 eV": 20, "5 eV": 13}, "colour_CIELAB": {"L*": 78, "a*": -2, "b*": 8, "C*": 8}, "sunlight_absorbed_by_an_opaque_piece_percent": 47, "daylight_through_a_10_nm_film_percent": 19, "width_of_hyperbolic_range_eV": 0.0, "absorption_of_a_small_sphere_in_water_um2_per_um3": {"400 to 700 nm": 11, "700 to 1350 nm": 4.9}, "mean_interband_ε2_from_800_to_2500_nm": 27}, "structure": {"cell": {"a": 6.674, "c": 3.972}, "sites": [["Hf", "3f", 0.4115, 0, 0], ["Ir", "1a", 0, 0, 0], ["Al", "3g", 0.7611, 0, 0.5], ["Ge", "2d", "1/3", "2/3", 0.5]], "relaxed_in": "r²SCAN", "starting_structure": "a calculated one from the Alexandria database"}, "ground_state": {"method": "r²SCAN", "program": "dft", "energy_above_hull_meV_per_atom": 79, "magnetic_order": "ferromagnetic"}, "notes_on_the_results": {"notes": ["The free electrons' plasma energy is 3.36 eV (3.7 across c and 2.4 along c). The plasmon is given for light polarised across c, where the crystal conducts best. That polarisation's ε₁ first rises through zero at 1.23 eV, but with an ε₂ of 17 that is too damped to count as a plasmon. The lowest zero that is sharp, or has little loss, is the plasmon at 18.52 eV.", "Up to 8 eV, the mean ε₂ of the transitions between bands has local peaks of 26 at 2.0 eV and 20 at 3.0 eV. For light polarised across c, the ε₂ of the transitions between bands is already over 1 at 0.3 eV, the lowest energy that is looked at, so no onset is given. A clear window, in which it stays under 1 just above the plasmon, is looked for only where the plasmon lies under 5 eV.", "Between 0.5 and 5 eV, a small sphere of it in water absorbs with its most prominent peak at 2.56 eV, where its cross-section for each volume is 15 μm² per μm³ and ε is 1.8 + 15i for the polarisation that absorbs most. By 5 eV that cross-section has risen further, to 42. The sphere's plasmon needs ε₁ near −3.5 and a small ε₂.", "From 0.48 eV to 1.22 eV, ε₁ is negative for one polarisation and positive for another, and that is the widest of several such stretches. But to count as hyperbolic it has to be larger in size than ε₂ in both, and no such range is 0.05 eV wide. Within that stretch it comes nearest at 0.92 eV, where ε is −14 + 33i across c and 15 + 20i along c.", "The remaining notes are on the crystal's structure and ground state.", "DFT often gives a metal weak moments that the real one lacks, so this one's may not be real.", "The moments vanish in a run with spin–orbit coupling, so the magnetic order that is given may exist only without it."]}, "run_times": {"this_property": ["r²SCAN single point with independent-particle optics (9 atoms, 832 k-points, 134 bands, k·p interpolation between the k-points, spin-polarised): 3.3 min on 4 vCPUs (AMD EPYC)."]}}